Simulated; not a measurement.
{"formula": "Au3Zn2Al", "space_group": "Cmmm", "property": "electric field gradients and quadrupole couplings", "method": {"name": "r²SCAN", "program": "dft", "known_error": "In our tests on 74 crystals, 83 quadrupole couplings of various elements lay typically 10% from the measured ones, and within 25% four times in five, though small ones can be far off."}, "notes": ["Spin–orbit coupling is left out, which can move the gradients at and beside Au. In our tests it moved some heavy elements' by next to nothing, and Bi's in Bi₂Se₃ by over half."], "caution": "Some of these results are doubtful; see the notes after them.", "structure": {"cell": {"a": 4.467, "b": 13.419, "c": 3.15}, "sites": [["Au", "2a", 0, 0, 0], ["Au", "4i", 0, 0.3378, 0], ["Zn", "4j", 0, 0.1707, 0.5], ["Al", "2c", 0.5, 0, 0.5]], "relaxed_in": "r²SCAN", "starting_structure": "a calculated one from the Alexandria database"}, "values": {"sites": null}, "ground_state": {"method": "r²SCAN", "program": "dft", "energy_above_hull_meV_per_atom": 39, "magnetic_order": "none"}, "notes_on_the_results": {"notes": ["The gradients are for atoms at rest. Vzz is the tensor's principal value of largest size, in 10²¹ V/m², and η its asymmetry. C_Q is the size of eQVzz/h, for ¹⁹⁷Au, which has spin 3/2 and Q = +547 mb (Stone, IAEA, INDC(NDS)-0833, 2021). A site's number counts its element's sites in the structure's order. None is given as a value, since a gradient at Au didn't settle.", "At Au1, Vzz = −1.84 along a and η = 0.32, so ¹⁹⁷Au has C_Q = 24.4 MHz and its NQR line at 12.4 MHz. A coarser mesh of k-points changes it by 19%.", "The gradient at Au2 didn't settle, since its Vzz of about −0.32 changes by 0.62 on a coarser mesh of k-points.", "By Löwdin's projections, Au1's d orbitals hold 9.69 electrons, and dxy + dx²−y² − (dxz + dyz)/2 − dz² is +0.05, with z along the axis of Vzz. These counts move charge from anions to cations, so they compare only between sites with like neighbours, and to about 0.03 electron. A positive imbalance makes Vzz more positive, but uneven p orbitals, which aren't counted, often outweigh it.", "Vzz at other sites: Zn +0.35, Al −0.26.", "At another element's site that isn't called unsure, a coarser mesh of k-points may change the gradient by up to a quarter, or by 0.04 × 10²¹ V/m² where it is small."]}, "run_times": {"this_property": ["r²SCAN single point with electric field gradients (6 atoms, 3,888 k-points, 800 eV cutoff): 40 s on 16 vCPUs (AMD EPYC).", "r²SCAN single point with electric field gradients (6 atoms, 1,920 k-points, 800 eV cutoff): 68 s on 4 vCPUs (AMD EPYC).", "r²SCAN single point (6 atoms, 972 k-points): 23 s on 4 vCPUs (AMD EPYC).", "Together these used 17 vCPU-minutes."]}}